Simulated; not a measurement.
{"material": "ZrO2 with Y on 6.25% of the cation sites and compensating vacancies on 1.56% of the O sites, with the dopants filling adjacent cation planes in turn, normal to the polar phase's c axis, stress-free", "series": ["ZrO2 with 2 Y on cation sites and 1 anion vacancy, in a cell of 32 formula units, stress-free: the dopants' arrangement changes", "ZrO2 with 2 X on cation sites and 1 anion vacancy, in a cell of 32 formula units, with the dopants filling adjacent cation planes in turn, normal to the polar phase's c axis, stress-free: the element X changes", "ZrO2 with 2n Y on cation sites and n anion vacancies, in a cell of 32 formula units, with the dopants filling adjacent cation planes in turn, normal to the polar phase's c axis, stress-free: the number n changes"], "method": "Plane-wave PAW DFT in our DFT code, with static nuclei, in a neutral periodic cell of 32 formula units, Zr30Y2O63. Structures were searched with the learned potential PET-MAD, which also proposed the steps, and relaxed on r²SCAN+rVV10's forces at the k-point (¼, ¼, ¼). Values in r²SCAN, PBEsol and LDA are each relaxed again in that functional, on its own lattice, and HSE06's are single points on the r²SCAN+rVV10 structures. Energies, gaps and charges are taken on four k-points that include Γ, after a search for lower electronic states, which also tries spin in the main method, and in the others if the gap is narrow. A gap is between the last filled and the first empty level there, a defect's included. The smooth cutoff is centred at 570 eV, or 510 eV in HSE06. The cell's edges are free and its angles held. The polar phase's long axis is a, its polar and spacer layers alternate along b, and its polar axis is c. Space groups are those of the pure oxides. The starting state was tested for a plateau by relaxing its atoms further, towards 0.001 eV/Å, and then its cell if they moved, and any fall of over 0.5 meV per formula unit was kept. The reversed states and any minimum on a route weren't tested so. Coordinations are Hoppe's effective ones, with their weighted bond lengths. The dopants' and vacancies' sites aren't searched again in the reversed state, so it can differ in energy. Uniform reversal is a climbing elastic band on which the rows of anions along c are held in step, as is the ions' net shift along a and b. The atoms are otherwise free. A barrier is its top over the starting state. That top wasn't tested for a second unstable direction, so a lower way may lie beside it. The polarisation is half the charge that a reversal moves along c, by Berry phases. Those phases, and the images' and the reversed state's energies, are at (¼, ¼, ¼). The steepest slope is the field along c at which the band's own path would run downhill throughout. Nothing is relaxed in a field, so it only estimates the intrinsic coercive field. Real films switch by nuclei and moving walls, at lower fields. The free path holds no atoms, and its barrier depends on the cell's size. It was searched with PET-MAD, on which its way between the saddles rests. The other methods have only the saddle that is highest in the main one.", "known_errors": ["The checks against measurements give mean differences, for r²SCAN+rVV10 unless another method is named. Our marks were set beforehand. A value's is in brackets, and changes between compositions or stresses have to be within 50% of their size, with 80% going the right way.", "The polarisation by the tetragonal route, against spontaneous ones inferred from Y-doped HfO2 films: 12% off on 3 values (mark 20%). This met our marks.", "That polarisation, against √3 times the remanent one of (111) HfO2 films with Ce, Y or Zr: 2.1 times as large on 5 values (mark 20%); the changes are 46% off; 2 of 2 go the right way. This missed our marks. A remanent value counts only the part of a film that is polar and switches.", "The steepest slope of a uniform reversal's energy against its polarisation, on the route where it's least, against the coercive fields along c of (111) HfO2 films with Ce, Y or Zr: 7.7 times as large on 5 values (mark 50%). This missed our marks. Films switch by nuclei and moving walls.", "Barriers have no measured values. Other dopants weren't checked, nor the effects of vacancies or strain.", "VASP's r²SCAN+rVV10 differs by 4% on 22 barriers (of 74 meV per formula unit on average).", "In undoped crystals, on 24 barriers (of 106 meV per formula unit on average), the differences from the RPA are 5% for r²SCAN+rVV10, 7% for r²SCAN, 5% for PBEsol, 9% for LDA and 12% for HSE06.", "The free path is searched twice, the second time harder, and the lower sound one is kept. ", "Our DFT code warns that the Berry phases' mesh is coarse, but 2×2×4 k-points changed 15 polarisations by 0.3% at most.", "Another quasi-random arrangement of the dopants changed 48 uniform barriers by 11% on average, and 37 meV per formula unit at most."], "starting_state": {"r²SCAN+rVV10": {"a_b_c_A": [5.262, 5.084, 5.118], "volume_per_cation_site_A3": 34.23, "by_element": {"Y": {"coordination": 6.6, "bond_A": 2.273, "bader_charge_e": 2.24}, "Zr": {"coordination": 6.6, "bond_A": 2.144, "bader_charge_e": 2.69}, "O": {"coordination": 3.4, "bond_A": 2.149, "bader_charge_e": -1.35}}, "mean_anion_shifts_from_fluorite_A": {"tetragonal_along_a": 0.326, "polar_along_c": 0.242, "antipolar_along_c": 0.231}}, "gap_eV": {"r²SCAN+rVV10": 4.05, "HSE06": 5.16}}, "uniform_reversal": {"by the tetragonal structure": {"motion": "The threefold oxygens go back through their fluorite sites, and the same layers end polar.", "barrier_meV_per_formula_unit": {"r²SCAN+rVV10": 20.6, "r²SCAN": 20.4, "PBEsol": 20.6, "HSE06": 20.6}, "polarisation_uC_per_cm2": {"r²SCAN+rVV10": 44.8, "r²SCAN": 43.3, "PBEsol": 45.8, "LDA": 46.7}, "steepest_slope_as_a_field_there_and_back_MV_per_cm": {"r²SCAN+rVV10": [5.0, 4.9], "r²SCAN": [5.1, 5.1], "PBEsol": [5.0, 5.1], "LDA": [7.8, 6.6]}, "reversed_state's_energy_meV_per_formula_unit": {"r²SCAN+rVV10": 7.2, "r²SCAN": 6.4, "PBEsol": 6.4, "LDA": 8.3}, "r²SCAN+rVV10": {"tetragonal_minimum": "yes", "anions'_mean_travel_against_the_cations_A": 0.49, "effective_charge_of_an_anion_over_that_travel_e": -1.98, "images": {"charge_switched_uC_per_cm2": [0.0, 5.7, 12.2, 20.6, 26.1, 33.2, 42.2, 53.2, 62.3, 70.1, 77.1, 83.4, 89.6], "energy_meV_per_formula_unit": [0.0, 3.1, 9.8, 14.0, 12.1, 6.2, 1.6, 7.5, 16.9, 20.6, 17.1, 10.6, 7.2], "largest_force_left_eV_per_A": 0.04}}, "top": {"r²SCAN+rVV10": {"a_b_c_A": [5.242, 5.107, 5.115], "volume_per_cation_site_A3": 34.23, "by_element": {"Y": {"coordination": 6.9, "bond_A": 2.283, "bader_charge_e": 2.25}, "Zr": {"coordination": 6.4, "bond_A": 2.138, "bader_charge_e": 2.69}, "O": {"coordination": 3.3, "bond_A": 2.145, "bader_charge_e": -1.35}}, "mean_anion_shifts_from_fluorite_A": {"tetragonal_along_a": 0.291, "polar_along_c": -0.133, "antipolar_along_c": -0.107}}, "gap_eV": {"r²SCAN+rVV10": 4.27, "HSE06": 5.37}}}, "with the layers changing roles": {"motion": "The spacer layers turn polar as the polar ones turn into spacers. Halfway is the Pbcn structure, or the tetragonal one where the antipolar shift vanishes.", "barrier_meV_per_formula_unit": {"r²SCAN+rVV10": 30.0, "r²SCAN": 28.9, "PBEsol": 29.9}, "polarisation_uC_per_cm2": {"r²SCAN+rVV10": 45.4, "r²SCAN": 43.8, "PBEsol": 46.3, "LDA": 47.4}, "steepest_slope_as_a_field_there_and_back_MV_per_cm": {"r²SCAN+rVV10": [6.3, 5.7], "r²SCAN": [5.2, 5.7], "PBEsol": [6.3, 5.5], "LDA": [9.2, 5.2]}, "reversed_state's_energy_meV_per_formula_unit": {"r²SCAN+rVV10": 14.3, "r²SCAN": 13.4, "PBEsol": 14.6, "LDA": 17.8}, "antipolar_shift_near_halfway_A": {"r²SCAN+rVV10": 0.02, "r²SCAN": 0.02, "PBEsol": 0.02, "LDA": 0.02}, "r²SCAN+rVV10": {"anions'_mean_travel_against_the_cations_A": 0.496, "effective_charge_of_an_anion_over_that_travel_e": -1.98, "images": {"charge_switched_uC_per_cm2": [0.0, 4.6, 9.3, 14.2, 19.2, 24.8, 30.8, 37.7, 48.7, 55.6, 62.2, 67.7, 71.6, 77.5, 82.1, 86.5, 90.8], "energy_meV_per_formula_unit": [0.0, 1.9, 6.0, 10.7, 13.7, 13.9, 11.2, 7.1, 7.6, 15.4, 23.9, 29.1, 30.0, 26.7, 21.4, 16.5, 14.3], "largest_force_left_eV_per_A": 0.08}}, "top": {"r²SCAN+rVV10": {"a_b_c_A": [5.25, 5.108, 5.117], "volume_per_cation_site_A3": 34.3, "by_element": {"Y": {"coordination": 6.8, "bond_A": 2.282, "bader_charge_e": 2.25}, "Zr": {"coordination": 6.3, "bond_A": 2.136, "bader_charge_e": 2.69}, "O": {"coordination": 3.2, "bond_A": 2.144, "bader_charge_e": -1.35}}, "mean_anion_shifts_from_fluorite_A": {"tetragonal_along_a": 0.298, "polar_along_c": -0.141, "antipolar_along_c": 0.125}}, "gap_eV": {"r²SCAN+rVV10": 4.18, "HSE06": 5.28}}}, "across the cation planes": {"motion": "The threefold oxygens go on through a plane of cations, by the Pbcm structure. That moves charge the opposite way to the other two routes.", "barrier_meV_per_formula_unit": {"r²SCAN+rVV10": 141.4, "r²SCAN": 153.2, "PBEsol": 144.8, "LDA": 143.9, "HSE06": 175.0}, "polarisation_uC_per_cm2": {"r²SCAN+rVV10": 71.1, "r²SCAN": 71.9, "PBEsol": 70.8, "LDA": 72.2}, "steepest_slope_as_a_field_there_and_back_MV_per_cm": {"r²SCAN+rVV10": [14.5, 14.6], "r²SCAN": [15.4, 15.4], "PBEsol": [15.1, 15.2], "LDA": [15.1, 15.3]}, "reversed_state's_energy_meV_per_formula_unit": {"r²SCAN+rVV10": -0.1, "r²SCAN": -0.1, "PBEsol": -0.1, "LDA": -0.1}, "r²SCAN+rVV10": {"anions'_mean_travel_against_the_cations_A": 0.775, "effective_charge_of_an_anion_over_that_travel_e": -1.99, "images": {"charge_switched_uC_per_cm2": [0.0, 8.4, 19.5, 34.4, 51.9, 71.2, 90.5, 107.9, 122.9, 133.9, 142.3], "energy_meV_per_formula_unit": [0.0, 7.0, 29.9, 73.8, 120.9, 141.2, 120.9, 73.8, 29.8, 6.9, -0.1], "largest_force_left_eV_per_A": 0.04}}, "top": {"r²SCAN+rVV10": {"a_b_c_A": [5.315, 5.026, 5.003], "volume_per_cation_site_A3": 33.41, "by_element": {"Y": {"coordination": 6.3, "bond_A": 2.261, "bader_charge_e": 2.22}, "Zr": {"coordination": 6.1, "bond_A": 2.125, "bader_charge_e": 2.67}, "O": {"coordination": 3.1, "bond_A": 2.119, "bader_charge_e": -1.34}}, "mean_anion_shifts_from_fluorite_A": {"tetragonal_along_a": 0.362, "polar_along_c": 0.616, "antipolar_along_c": 0.616}}, "gap_eV": {"r²SCAN+rVV10": 3.41, "HSE06": 4.47}}}}, "easiest_uniform_route": {"r²SCAN+rVV10": "by the tetragonal structure", "r²SCAN": "by the tetragonal structure", "PBEsol": "by the tetragonal structure", "HSE06": "by the tetragonal structure"}, "lowest_free_path_found": {"search": "PET-MAD relaxed 14 paths, towards 3 reversed states. The one that was kept, by its r²SCAN+rVV10 top, began as the route by the tetragonal structure, taken as a moving front. It has 2 high summits in PET-MAD, of which r²SCAN+rVV10 refined 1.", "barrier_meV_per_formula_unit": {"r²SCAN+rVV10": 15.2, "r²SCAN": 16.2, "PBEsol": 15.2, "LDA": 12.2, "HSE06": 16.8}, "r²SCAN+rVV10": {"barrier_eV_per_cell": 0.49, "barrier_over_the_lowest_uniform_one": 0.74, "rows_of_oxygen_at_the_top": {"under a fifth of the way": 0, "on their way": 5, "over four fifths of the way": 3}}, "top": {"r²SCAN+rVV10": {"a_b_c_A": [5.232, 5.104, 5.112], "volume_per_cation_site_A3": 34.13, "by_element": {"Y": {"coordination": 7.2, "bond_A": 2.293, "bader_charge_e": 2.25}, "Zr": {"coordination": 6.4, "bond_A": 2.142, "bader_charge_e": 2.69}, "O": {"coordination": 3.3, "bond_A": 2.15, "bader_charge_e": -1.35}}, "mean_anion_shifts_from_fluorite_A": {"tetragonal_along_a": 0.281, "polar_along_c": -0.114, "antipolar_along_c": -0.09}}, "gap_eV": {"r²SCAN+rVV10": 4.35, "HSE06": 5.46}}}, "changes": {"from": "ZrO2 with Y on 6.25% of the cation sites and compensating vacancies on 1.56% of the O sites, stress-free", "the barrier to uniform reversal by the tetragonal structure, in meV per formula unit": {"r²SCAN+rVV10": -10.2, "r²SCAN": -10.4, "PBEsol": -9.6, "HSE06": -9.9, "methods_agree_on_the_sign": "yes"}, "the barrier to uniform reversal with the layers changing roles, in meV per formula unit": {"r²SCAN+rVV10": -2.9, "r²SCAN": -3.5, "PBEsol": -2.6, "LDA": 0.1, "HSE06": -2.5, "methods_agree_on_the_sign": "too close to tell"}, "the barrier to uniform reversal across the cation planes, in meV per formula unit": {"r²SCAN+rVV10": 8.5, "r²SCAN": 8.8, "PBEsol": 8.5, "LDA": 9.8, "HSE06": 10.5, "methods_agree_on_the_sign": "yes"}, "the barrier on the lowest free path found, in meV per formula unit": {"r²SCAN+rVV10": -12.3, "r²SCAN": -11.6, "PBEsol": -11.6, "LDA": -10.3, "HSE06": -10.5, "methods_agree_on_the_sign": "yes"}, "the polarisation that reverses by the tetragonal structure, in μC/cm²": {"r²SCAN+rVV10": -3.2, "r²SCAN": -2.9, "PBEsol": -3.0, "LDA": -3.5, "methods_agree_on_the_sign": "yes"}, "the polarisation that reverses across the cation planes, in μC/cm²": {"r²SCAN+rVV10": 4.5, "r²SCAN": 4.0, "PBEsol": 4.3, "LDA": 5.4, "methods_agree_on_the_sign": "yes"}}, "r²SCAN+rVV10_structure_at_the_top_by_the_tetragonal_structure": {"cell_A": [[10.484, 0.0, 0.0], [0.0, 10.213, 0.0], [0.0, 0.0, 10.231]], "fractional_positions": {"Y": "0.9934 0.9995 0.0207; 0.7505 0.7416 0.0282", "Zr": "0.9988 0.9994 0.5234; 0.0069 0.2435 0.2751; 0.0153 0.2454 0.7783; 0.9931 0.5003 0.0223; 0.9909 0.5045 0.5251; 0.0056 0.7503 0.2721; 0.0046 0.7422 0.7783; 0.2576 0.0040 0.2780; 0.2662 0.0063 0.7789; 0.2408 0.2447 0.0298; 0.2416 0.2455 0.5224; 0.2561 0.5054 0.2750; 0.2589 0.4998 0.7743; 0.2402 0.7451 0.0279; 0.2373 0.7430 0.5263; 0.4890 0.0085 0.0330; 0.4993 0.0023 0.5253; 0.5079 0.2470 0.2742; 0.5145 0.2435 0.7764; 0.4914 0.5077 0.0248; 0.4932 0.5004 0.5202; 0.5071 0.7481 0.2722; 0.4916 0.7403 0.7630; 0.7626 0.0037 0.2762; 0.7695 0.0192 0.7585; 0.7441 0.2417 0.0285; 0.7449 0.2540 0.5164; 0.7597 0.5074 0.2737; 0.7569 0.5025 0.7735; 0.7423 0.7466 0.5264", "O": "0.1451 0.1151 0.1503; 0.1065 0.1172 0.3956; 0.1536 0.1075 0.6424; 0.1212 0.1207 0.8915; 0.0815 0.3516 0.1215; 0.1641 0.3595 0.3730; 0.0834 0.3539 0.6212; 0.1680 0.3624 0.8784; 0.1450 0.6072 0.1435; 0.1031 0.6176 0.3967; 0.1409 0.6099 0.6479; 0.1061 0.6191 0.8986; 0.0979 0.8495 0.1311; 0.1636 0.8640 0.3829; 0.0841 0.8516 0.6261; 0.1582 0.8640 0.8760; 0.3897 0.1384 0.1519; 0.3576 0.1321 0.4014; 0.4026 0.1254 0.6520; 0.3658 0.1375 0.9016; 0.3340 0.3970 0.1212; 0.4128 0.3909 0.3730; 0.3349 0.3854 0.6247; 0.4236 0.3958 0.8684; 0.3918 0.6405 0.1427; 0.3532 0.6367 0.3929; 0.3891 0.6263 0.6405; 0.3522 0.6345 0.8921; 0.3385 0.8943 0.1268; 0.4162 0.8917 0.3781; 0.3437 0.8770 0.6343; 0.4261 0.8896 0.8791; 0.6407 0.1122 0.1479; 0.6055 0.1205 0.3976; 0.6505 0.1267 0.6409; 0.6157 0.0940 0.8912; 0.5793 0.3491 0.1137; 0.6605 0.3642 0.3714; 0.5848 0.3611 0.6235; 0.6707 0.3514 0.8700; 0.6354 0.6045 0.1527; 0.6035 0.6223 0.4000; 0.6400 0.6191 0.6468; 0.6033 0.6323 0.8936; 0.5877 0.8594 0.1189; 0.6604 0.8654 0.3833; 0.5996 0.8729 0.6542; 0.8856 0.1415 0.1518; 0.8577 0.1320 0.4013; 0.9012 0.1340 0.6489; 0.8630 0.1375 0.8933; 0.8300 0.3948 0.1193; 0.9117 0.3879 0.3761; 0.8332 0.3974 0.6203; 0.9197 0.3882 0.8695; 0.8975 0.6275 0.1513; 0.8528 0.6341 0.3994; 0.8919 0.6387 0.6455; 0.8618 0.6195 0.8937; 0.8478 0.8867 0.1438; 0.9167 0.8903 0.3774; 0.8381 0.8991 0.6125; 0.8747 0.8740 0.8693"}}, "run_times": ["tighter r²SCAN+rVV10 relaxations of the phases in our DFT code, 4 runs (95 atoms): 48 to 224 s each on 8 vCPUs (AMD EPYC, Intel Xeon).", "one route's r²SCAN+rVV10 relaxations and elastic bands in our DFT code, with starts and steps from PET-MAD, 3 runs (95 atoms): 702 to 1,613 s each on 8 vCPUs (AMD EPYC, Intel Xeon).", "a search for paths with PET-MAD, and its r²SCAN+rVV10 saddles in our DFT code, 2 runs (95 atoms): 1,038 to 1,835 s each on 16 vCPUs (Intel Xeon).", "r²SCAN+rVV10 single points in our DFT code, with a search for lower electronic states and Bader charges (95 atoms): 1,249 s on 16 vCPUs (AMD EPYC).", "the phases, bands and saddle relaxed again in r²SCAN, in our DFT code, with steps from PET-MAD (95 atoms): 1,061 s on 8 vCPUs (AMD EPYC).", "tighter r²SCAN relaxations of the phases in our DFT code (95 atoms): 206 s on 8 vCPUs (AMD EPYC).", "r²SCAN single points in our DFT code, with a search for lower electronic states (95 atoms): 873 s on 16 vCPUs (Intel Xeon).", "the phases, bands and saddle relaxed again in PBEsol, in our DFT code, with steps from PET-MAD (95 atoms): 993 s on 8 vCPUs (Intel Xeon).", "tighter PBEsol relaxations of the phases in our DFT code (95 atoms): 141 s on 8 vCPUs (AMD EPYC).", "PBEsol single points in our DFT code, with a search for lower electronic states (95 atoms): 134 s on 16 vCPUs (AMD EPYC).", "the phases, bands and saddle relaxed again in LDA, in our DFT code, with steps from PET-MAD (95 atoms): 1,025 s on 8 vCPUs (AMD EPYC).", "tighter LDA relaxations of the phases in our DFT code (95 atoms): 260 s on 8 vCPUs (Intel Xeon).", "LDA single points in our DFT code, with a search for lower electronic states (95 atoms): 84 s on 16 vCPUs (Intel Xeon).", "HSE06 single points in our DFT code, with a search for lower electronic states (95 atoms): 1,942 s on 16 vCPUs (AMD EPYC).", "r²SCAN+rVV10 single points in our DFT code, with a search for lower electronic states and Berry phases (95 atoms): 895 s on 16 vCPUs (AMD EPYC).", "r²SCAN single points in our DFT code, with a search for lower electronic states and Berry phases (95 atoms): 1,738 s on 16 vCPUs (AMD EPYC 9755).", "PBEsol single points in our DFT code, with a search for lower electronic states and Berry phases (95 atoms): 332 s on 16 vCPUs (Intel Xeon).", "LDA single points in our DFT code, with a search for lower electronic states and Berry phases (95 atoms): 228 s on 16 vCPUs (AMD EPYC)."]}